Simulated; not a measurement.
{"formula": "C10H17Cl5ORuS2", "space_group": "P-1", "property": "refractive index and optical absorption", "method": {"name": "r²SCAN+rVV10 by independent particles, moved to HSE06's gap, without excitons, local fields, phonons or spin–orbit coupling", "program": "dft", "known_error": "In our tests on three crystals of molecules or rare-gas atoms the refractive index was 6 to 9% too high, partly because their relaxed cells are denser than the measured ones."}, "notes": ["If this gap lies between the filled and the empty d levels of Ru, excitations within that shell can absorb light far below it.", "The onsets rest on HSE06's gap, which is too narrow in such crystals, and leave out excitons, which lower a real edge and so take back much of that error, or reverse it. In our two tests, that gap lay 0.3 and 0.4 eV above the measured edge of absorption.", "Coordinates of k are in the reciprocal axes of the conventional cell.", "The remaining notes are on the crystal's structure and ground state.", "In a crystal of molecules, the gap in r²SCAN+rVV10 was typically 35 to 45% narrower than by G₀W₀ in our tests."], "structure": {"cell": {"a": 8.663, "b": 9.349, "c": 11.181, "alpha": 74.92, "beta": 84.83, "gamma": 72.86}, "sites": [["Ru", "2i", 0.0737, 0.0667, 0.1139], ["H", "2i", 0.0136, 0.2711, 0.7469], ["H", "2i", 0.0197, 0.3693, 0.8637], ["H", "2i", 0.0503, 0.1349, 0.3771], ["H", "2i", 0.1454, 0.9748, 0.4979], ["H", "2i", 0.1997, 0.451, 0.2646], ["H", "2i", 0.2062, 0.6791, 0.6944], ["H", "2i", 0.2432, 0.2426, 0.4294], ["H", "2i", 0.261, 0.5033, 0.0402], ["H", "2i", 0.2792, 0.6001, 0.2791], ["H", "2i", 0.3209, 0.7444, 0.9288], ["H", "2i", 0.3354, 0.2158, 0.2199], ["H", "2i", 0.372, 0.0591, 0.4963], ["H", "2i", 0.3873, 0.7671, 0.0674], ["H", "2i", 0.4406, 0.4891, 0.1138], ["H", "2i", 0.4745, 0.9576, 0.1826], ["H", "2i", 0.5052, 0.878, 0.3432], ["H", "2i", 0.484, 0.8532, 0.6939], ["C", "2i", 0.0546, 0.6783, 0.1802], ["C", "2i", 0.1642, 0.0512, 0.4096], ["C", "2i", 0.2177, 0.5626, 0.2168], ["C", "2i", 0.2461, 0.1079, 0.0203], ["C", "2i", 0.2717, 0.5983, 0.64], ["C", "2i", 0.2973, 0.1265, 0.4158], ["C", "2i", 0.3053, 0.722, 0.0291], ["C", "2i", 0.3145, 0.5557, 0.0965], ["C", "2i", 0.4001, 0.1268, 0.2974], ["C", "2i", 0.4266, 0.9687, 0.274], ["O", "2i", 0.355, 0.1417, 0.9655], ["S", "2i", 0.0997, 0.8359, 0.0593], ["S", "2i", 0.2281, 0.9346, 0.2951], ["Cl", "2i", 0.0108, 0.3219, 0.147], ["Cl", "2i", 0.1336, 0.5892, 0.5361], ["Cl", "2i", 0.1574, 0.9751, 0.7512], ["Cl", "2i", 0.345, 0.4159, 0.7442], ["Cl", "2i", 0.4326, 0.6647, 0.5593]], "relaxed_in": "r²SCAN+rVV10", "starting_structure": "a measured one from the Crystallography Open Database"}, "values": {"refractive_index_at_long_wavelengths": 1.79, "electronic_permittivity": 3.21, "refractive_index_at_589_nm": 1.82, "refractive_index_at_589_nm_by_polarisation": {"at 36° from b": 1.79, "at 38° from c": 1.83, "at 26° from a": 1.86}, "birefringence_at_long_wavelengths": 0.069, "birefringence_at_589_nm": 0.072, "abbe_number": 34, "onset_of_direct_absorption_at_1_per_μm_eV": 4.33, "onset_above_band_gap_eV": 0.22, "onset_of_direct_absorption_at_10_per_μm_eV": 5.35, "direct_absorption_at_589_nm_per_μm": 0, "efficiency_of_an_ideal_solar_cell_0.5_μm_thick_by_direct_absorption_percent": 0.0}, "ground_state": {"method": "r²SCAN+rVV10", "program": "dft", "energy_above_hull_meV_per_atom": 115, "magnetic_order": "none"}, "notes_on_the_results": {"notes": ["Every transition is moved up by 1.28 eV, which makes the least direct gap 4.16 eV, as in HSE06. The band gap in HSE06 is 4.11 eV, and without phonons nothing is absorbed between the two.", "The transition across r²SCAN+rVV10's least direct gap, at a point near k = (0.27, 0.17, −0.07), is forbidden or nearly so: its Kane energy 2|p|²/m is under 0.01 eV. The first transition at that point whose mean Kane energy is 1 eV or more lies 2.15 eV higher.", "Some polarisation reaches 1 per μm at 4.31 eV, and at 5.27 eV all of them do, a spread of 0.96 eV. The first polarisation lies at 56° from c and the last at 9° from a, 57° apart. In between, the strongest absorption falls back to 0.25 per μm, at 4.56 eV.", "Up to 11 eV, the mean ε₂, smoothed by 0.1 eV, has peaks of 1.9 at 5.5 eV, 3.3 at 6.5 eV, 2.6 at 7.6 eV and 2.8 at 10.2 eV."]}, "run_times": {"this_property": ["HSE06 single point with band energies (72 atoms, 12 k-points, bands at 7 k-points): 69 s on 32 vCPUs (Intel Xeon).", "r²SCAN+rVV10 single point with independent-particle optics (72 atoms, 24 k-points, 326 bands, k·p interpolation between the k-points): 58 s on 16 vCPUs (AMD EPYC).", "r²SCAN+rVV10 single point with independent-particle optics (72 atoms, 24 k-points, 1 k-point for the optics, 115 empty bands): 38 s on 16 vCPUs (AMD EPYC).", "Together these used 62 vCPU-minutes."]}}